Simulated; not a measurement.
{"formula": "Li3NbO4", "space_group": "I-43m", "property": "point defect", "of": {"defect": "O vacancy", "site": ["O", "24g", 0.123, 0.123, 0.6372]}, "method": {"name": "r²SCAN supercell at one k-point, searched from several starting structures in PBEsol, corrected for its size, and set against HSE06's band edges, with the energies of the states that are stable or nearly so from a larger supercell of 256 atoms", "program": "VASP 6.6.1, with our DFT code for the band edges and the permittivity, and pydefect 0.10.1 for the correction", "known_error": "Seven anion vacancies' levels were 0.6 eV from measured ones on average; formation energies were 0.5 eV off for Schottky and Frenkel pairs, nearly all in halides, and a like calculation of neutral oxygen vacancies was 0.8 eV off; those tests had no larger supercell."}, "notes": ["An element's sites are numbered in the order in which the structure lists them. In such a compound of Nb, HSE06's gap may be too wide as well as too narrow, and the levels' depths err with it. The edges' error also passes into the formation energies of charged states, and of those with a shallow or localised carrier.", "The remaining notes are on the crystal's structure and ground state.", "In a wide-gap oxide of Ti, V, Nb, Ta, Mo or W, the gap in r²SCAN is typically 0 to 15% below the measured edge of absorption, by our tests."], "caution": "Some of these results are doubtful; see the notes after them.", "values": {"host_band_gap_eV": 5.51, "stable_charges": [2, 1, 0], "further_charges_may_be_stable": true, "transition_levels": [{"charges": "+2/+1", "above_valence_band_eV": 3.5, "below_conduction_band_eV": 2.01}, {"charges": "+1/0", "above_valence_band_eV": 4.46, "below_conduction_band_eV": 1.05}], "formation_energy_with_fermi_level_at_valence_band_top_eV": {"+2": -5.65, "+1": -2.14, "0": 2.32}, "formation_energy_with_fermi_level_in_mid_gap_eV": -0.13, "growth_for_these_energies": {"favours_the_defect": "most", "chemical_potentials_from_elements_at_0_K_eV": {"O": -4.39}, "in_equilibrium_with": ["solid Li₈Nb₂O₉ from the Materials Project", "solid LiNbO₂ from the Materials Project"]}, "opposite_growth": {"chemical_potentials_from_elements_at_0_K_eV": {"O": -1.1}, "in_equilibrium_with": ["O₂ gas at 1000 K and 1 bar"], "adds_to_formation_energy_eV": 3.29}, "unpaired_electrons": {"+2": 0, "+1": 1, "0": 0}, "capture_of_a_carrier": {"charge_before": 1, "captures": "hole", "zero_phonon_line_eV": 3.5, "relaxation_energy_eV": 1.26, "mean_phonon_energy_meV": 64, "huang_rhys_factor": 19.5, "classical_barrier_to_nonradiative_capture_eV": 1.01, "emission_peak_if_radiative_eV": 2.25, "emission_width_at_300_K_eV": 0.73}}, "structure": {"cell": {"a": 8.397}, "sites": [["Li", "24g", 0.1211, 0.1211, 0.3937], ["Nb", "8c", 0.3594, 0.3594, 0.3594], ["O", "8c", 0.1134, 0.1134, 0.1134], ["O", "24g", 0.123, 0.123, 0.6372]], "relaxed_in": "r²SCAN", "starting_structure": "a measured one from the Crystallography Open Database"}, "ground_state": {"method": "r²SCAN", "program": "our DFT code", "energy_above_hull_meV_per_atom": 0, "magnetic_order": "none"}, "notes_on_the_results": {"notes": ["Charges from +2 to 0 were calculated, in a supercell of 128 atoms whose images lie 11.9 Å apart. There, at one mean-value k-point, away from Γ, VASP relaxed 17 defect structures with PBEsol, and then, with r²SCAN, the best at each charge that the defect held. A relaxation stops, often at its first step in the second functional, once it is predicted to gain under 4 meV more in the first or 8 meV in the second, and that gain is counted. One that runs out of steps may have up to 50 meV left. The size correction (after Kumagai and Oba) uses a static permittivity of 17.3. Each of two sites of O had its own search through the charges. The numbers here are for the site O2, on which the defect costs least in r²SCAN, to within 0.1 eV, in mid-gap.", "Aligned by the mean electrostatic potential, HSE06's valence-band top lies 0.73 eV below r²SCAN's, and its conduction-band bottom 0.32 eV above r²SCAN's, whose gap is 4.47 eV with the supercell's settings. Unless it is said below, a deep level stays put while those edges move, so its depth changes by that edge's shift.", "With r²SCAN, VASP also relaxed the states that are stable or nearly so in a larger supercell, of 256 atoms whose images lie 14.5 Å apart, and corrected them likewise. That changed their energies by 0.00 eV at +2, 0.00 eV at +1 and 0.00 eV at 0. The results include those changes, while the structures, the relaxation that follows a capture and any other state's energy are the first cell's. Counting from the valence-band top, the first cell alone gave (+2/+1) at 3.51 eV; (+1/0) at 4.46 eV.", "At a charge of +2, its nearest Nb (at first 1.88 Å away) moves about 0.4 Å outwards, and its 5 nearest Li (at first 2.05 to 2.16 Å away) move about 0.25 Å outwards. At a charge of +1, with one unpaired electron and 72% of the atoms' spin on one Nb, its nearest Nb (at first 1.88 Å away) moves about 0.2 Å outwards, and its 5 nearest Li (at first 2.05 to 2.16 Å away) move about 0.2 Å outwards. At a charge of 0, its nearest Nb (at first 1.88 Å away) moves about 0.1 Å outwards, and its 5 nearest Li (at first 2.05 to 2.16 Å away) move about 0.1 Å outwards.", "At a charge of +1 the defect can capture a hole from the valence-band top, which frees 3.50 eV. The atoms then move, by 2.4 amu^½ Å in mass-weighted distance, and give 1.26 eV to phonons, so the emission peaks at 2.25 eV. Of that relaxation, 0.36 eV is the correction for the cell's size, mostly for the ions' polarisation beyond it. The motion and its forces are only those within the cell. By the forces that set off that motion, the phonons' mean energy is 64 meV, and so the Huang–Rhys factor is 20. That makes the band 0.67 eV wide at half its height in the cold, and 0.73 eV at 300 K. The two states' parabolas cross 1.0 eV up, which is the classical barrier to capture without light. Any error in HSE06's gap passes into these energies. Stiff modes rule the phonons' mean energy, so the Huang–Rhys factor is a lower bound. The hole is taken from its band's edge, though by this method it first traps itself in this crystal, by 0.74 eV, which would lower the zero-phonon line by as much. In our tests in GaN, this method's emission peaks were 0.15 to 0.9 eV too low.", "No run was made at a negative charge, since the search stops where PBEsol shows no level of the defect's own for more electrons, so such a state isn't ruled out.", "The levels on the other site are only for information, and are from r²SCAN's energies in the first supercell, counted from HSE06's valence-band top. On O1 it costs 0.07 eV more in mid-gap, and has (+2/+1) at 3.32 eV; (+1/0) at 3.71 eV; (0/−1) at 4.91 eV; (−1/−2) at 5.34 eV. Another site is within 0.1 eV of the cheapest somewhere in the gap, and its donor and acceptor levels may differ from the reported site's by over 0.25 eV, so the real crystal may have both sites' levels.", "A separate search, for the crystal's neutral vacancies, which our DFT code relaxed from a learned potential's guesses, found this defect lower without the larger supercell, with a formation energy at the valence-band top of 1.61 eV at a charge of 0, though perhaps on another site. So a stable charge or a level may be missing or wrong here.", "O₂ is taken as no richer than at 1000 K and 1 bar, and all else is at 0 K. With the Fermi level less than 2.82 eV above the valence-band top its energy is below zero, so it would form until it had pushed the Fermi level back."]}, "run_times": {"this_property": ["Our DFT code, r²SCAN single point (32 atoms, 32 k-points): 11 s on 4 vCPUs (AMD EPYC).", "Our DFT code, HSE06 single point with band energies (32 atoms, 3×3×3 k-mesh, bands at 3 k-points): 59 s on 16 vCPUs (AMD EPYC).", "Our DFT code, r²SCAN single point with band energies (32 atoms, 4×4×4 k-mesh, bands at 4 k-points): 7 s on 4 vCPUs (AMD EPYC).", "Our DFT code, r²SCAN DFPT Γ-point phonons, permittivity and Born charges with their ground state (32 atoms, 32 k-points, further k-points of its own for the field's response): 29 s on 16 vCPUs (AMD EPYC).", "pydefect, finite-size charge corrections, 23 runs: 2 to 4 s each on 4 vCPUs (AMD EPYC), summing to 68 s.", "Its runs, timed or not, include those on the perfect crystal, and any on an element, but not those behind its hull of competing phases."]}}